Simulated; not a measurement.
{"formula": "Ba2ZrS4", "space_group": "P2_1/m", "property": "Bader charges", "method": {"name": "r²SCAN+rVV10, with Bader's analysis of the density", "program": "our DFT code", "known_error": "In our tests on over 100 crystals, our DFT code's and VASP's mean charges of an element differed by 0.01 e in the median, and by about 0.3 e at most, in perchlorates, where our DFT code's match a calculation with all the electrons."}, "notes": ["A Bader charge is not an oxidation state: in a salt it's usually smaller, and in an alloy it also counts how the atoms share the space.", "Our own script averages the atoms' charges, and gives any maximum of the density on a bond between two like atoms of a non-metal or metalloid to those atoms.", "The remaining notes are on the crystal's structure and ground state.", "The gap in r²SCAN+rVV10 is typically 20 to 30% too narrow, by our tests."], "caution": "The crystal's structure or ground state is in some doubt; see the notes after the results.", "values": {"mean_charges_e": {"Ba": 1.51, "Zr": 2.01, "S": -1.26}, "mean_basin_volumes_Å3": {"Ba": 27.6, "Zr": 14.4, "S": 35.1}}, "structure": {"cell": {"a": 7.215, "b": 6.944, "c": 8.867, "beta": 109.06}, "sites": [["Ba", "2e", 0.2089, 0.25, 0.0497], ["Ba", "2e", 0.2771, 0.25, 0.5673], ["Zr", "2e", 0.768, 0.25, 0.2009], ["S", "2e", 0.5689, 0.25, 0.3711], ["S", "2e", 0.5895, 0.25, 0.9209], ["S", "4f", 0.0025, 0.0086, 0.7361]], "relaxed_in": "r²SCAN+rVV10", "starting_structure": "a calculated one from the Alexandria database"}, "ground_state": {"method": "r²SCAN+rVV10", "program": "our DFT code", "energy_above_hull_meV_per_atom": 100, "magnetic_order": "none"}, "notes_on_the_results": {"notes": ["The remaining notes are on the crystal's structure and ground state.", "The crystal lies 100 meV per atom above another structure of this formula, one from the Materials Project in space group I4/mmm."]}, "run_times": {"this_property": ["Our DFT code, r²SCAN+rVV10 single point with Bader charges (14 atoms, 96 k-points): 14 s on 16 vCPUs (AMD EPYC)."]}}